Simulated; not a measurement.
{"formula": "Ba8IrAg2Au", "space_group": "P2/m", "property": "orbital make-up of the electronic states", "method": {"name": "r²SCAN, with Löwdin's projections of the states", "program": "our DFT code", "known_error": "In our tests on 61 crystals, our DFT code and VASP agreed within 0.05 eV on a centre and 1 point on a share nine times in ten, but another choice of orbitals often changes a share by 10 to 60% of itself, and typically moves a centre by 0.1 eV, or by 0.3 for an early metal's d and 0.7 for a metal's p."}, "notes": ["Our DFT code projects the states on free atoms' orbitals, made orthogonal by Löwdin's method, and our own script averages over energy, so counts and shares are approximate.", "A shell's centre is the mean energy of the middle 80% of its filled states, over all its element's atoms, and its marks are the means around their 10% and 90% points. Its count includes its share of the bonds, so a formally empty shell has one too.", "Energies are from the Fermi level, and states are counted down to −12 eV, or −17 for Ba 5p. A shell may have gaps between its marks, so its centre is a mean and needn't be a level. Weight in a distant band can pull a mark far out, and the centre too.", "Densities of states are of both spins, and are converged to about 5%, except beside narrow peaks and in dips. Those at the Fermi level are averaged over about 0.1 eV, so beside a steep edge they take in its tail.", "The rest of the states lies in shells that aren't named, such as most elements' outer s, or in no orbital, as between the atoms. Most metals' empty p shells aren't projected on, so their neighbours' counts and shares take in part of that weight.", "The empty d shell of Ba is projected on for the shares, and not for the counts.", "The d shell of Ba is wide enough to take in part of the neighbours' states, so its weight at the Fermi level can be too high.", "These states are calculated without spin–orbit coupling, which would split Au 5d, Ba 5p and Ir 5d."], "structure": {"cell": {"a": 7.706, "b": 9.605, "c": 7.84, "beta": 90.13}, "sites": [["Ba", "2m", 0.2597, 0, 0.2947], ["Ba", "2n", 0.2795, 0.5, 0.3139], ["Ba", "4o", 0.2073, 0.2336, 0.8256], ["Ir", "1a", 0, 0, 0], ["Ag", "2l", 0.5, 0.2425, 0.5], ["Au", "1b", 0, 0.5, 0]], "relaxed_in": "r²SCAN", "starting_structure": "a calculated one from the Alexandria database"}, "values": {"filled_shells": {"Ba 5p": {"electrons_per_atom": 6.0, "centre_eV": -14.48, "lower_mark_eV": -14.8, "upper_mark_eV": -14.3}, "Ir 5d": {"electrons_per_atom": 8.9, "centre_eV": -2.01, "lower_mark_eV": -2.2, "upper_mark_eV": -1.8}, "Ag 4d": {"electrons_per_atom": 9.9, "centre_eV": -5.19, "lower_mark_eV": -5.2, "upper_mark_eV": -5.1}, "Au 5d": {"electrons_per_atom": 9.8, "centre_eV": -4.88, "lower_mark_eV": -5.0, "upper_mark_eV": -4.8}}, "states_at_the_fermi_level_per_eV_per_atom": 0.68, "mean_states_per_eV_per_atom_in_ranges_from_the_fermi_level": {"−1.5 to 0 eV": 0.56, "−0.3 to 0 eV": 0.49, "0 to 0.3 eV": 0.9, "0 to 1.5 eV": 1.44}, "shares_at_the_fermi_level_percent": {"Ba 5d": 65, "Ir 5d": 1, "the rest": 33}, "states_at_the_fermi_level_per_eV_per_atom_of_its_element": {"Ba 5d": 0.66, "Ir 5d": 0.11, "Ag 4d": 0.015, "Au 5d": 0.019}}, "ground_state": {"method": "r²SCAN", "program": "our DFT code", "energy_above_hull_meV_per_atom": 25, "magnetic_order": "none"}, "notes_on_the_results": {"notes": ["Within 1.5 eV of the Fermi level the density of states, per eV and atom and averaged over about 0.1 eV, is highest (2.27) at +0.90 eV. It stays above half of that from +0.43 to +1.38 eV. Unaveraged, it is under 0.002, as in a gap or a very light band, from about −1.68 to −1.33 eV."]}, "run_times": {"this_property": ["Our DFT code, r²SCAN single point with density of states, 2 runs (12 atoms, 100 k-points, 567-point k-mesh for the density of states): 89 s each on 16 vCPUs (AMD EPYC).", "Of these, the runs added for the analysis of the shells (methods run: r²SCAN) used 24 vCPU-minutes.", "Of these, the runs added for the analysis of the Fermi level (methods run: r²SCAN) used 24 vCPU-minutes.", "A calculation may also rest on runs that weren't added for it."]}}